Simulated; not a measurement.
{"formula": "EuMnO3", "space_group": "Pnma", "property": "the elastic constants, and the bulk, shear and Young's moduli", "method": {"name": "small strains, starting from the crystal as relaxed in RPBE", "program": "our DFT code", "run_in": "RPBE", "as_run": ["Our DFT code strained the relaxed crystal, in RPBE."], "in_general": "The cell is strained slightly along each independent direction, its atoms are relaxed, and the elastic constants are read from the stresses, in the ground state's own method and magnetic order. The moduli are Hill's means for a dense polycrystal at 0 K. They say how a perfect crystal gives at first, and nothing of when it yields or breaks. Our DFT code, VASP or ABINIT gives the forces and stresses, and our own scripts fit the constants to them. Outside our DFT code they also relax the atoms, and they correct VASP's stress for its cutoff.", "caveats": ["The ground state's runs didn't search the filling of the open d or f shell, so a state of lower energy, perhaps with a gap, may have been missed."]}, "notes": ["Our DFT code strained the relaxed crystal, in RPBE."], "values": {"bulk_modulus_in_GPa": 147, "shear_modulus_in_GPa": 66, "Young's_modulus_in_GPa": 172}, "structure": {"cell": {"a": 5.532, "b": 7.769, "c": 5.475}, "sites": [["Eu", "4c", 0.0387, 0.25, 0.4934], ["Mn", "4a", 0, 0, 0], ["O", "4c", 0.4865, 0.25, 0.5673], ["O", "8d", 0.2128, 0.5353, 0.7132]], "relaxed_in": "RPBE", "starting_structure": "a measured one from the Crystallography Open Database"}, "notes_on_the_results": {"notes": ["Elastic constants in GPa (atoms relaxed under strains of about 2%, x along a and y in the plane of a and b): C₁₁ = 206, C₁₂ = 108, C₁₃ = 96.3, C₂₂ = 225, C₂₃ = 126, C₃₃ = 243, C₄₄ = 82.8, C₅₅ = 51.4, C₆₆ = 90.0.", "A polycrystal, by Hill's mean: bulk modulus 147 GPa, shear modulus 65.8 GPa, Young's modulus 172 GPa, Poisson's ratio 0.31."]}, "run_times": {"this_calculation": ["Our DFT code, RPBE relaxation in a fixed cell for the elastic constants, 7 runs (20 atoms, 1,152 k-points, spin-polarised): from 4.4 min (4 steps) to 14 min (7 steps) on 16 vCPUs (AMD EPYC), summing to 67 min."]}}